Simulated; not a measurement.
{"formula": "Cs3Ac3USe8", "space_group": "R-3m", "property": "Bader charges", "method": {"name": "r²SCAN+rVV10, with Bader's analysis of the density", "program": "our DFT code", "known_error": "In our tests on over 100 crystals, our DFT code's and VASP's mean charges of an element differed by 0.01 e in the median, and by about 0.3 e at most, in perchlorates, where our DFT code's match a calculation with all the electrons."}, "notes": ["Sites are numbered by element in the order of the structure's list, and are given only where an element's atoms differ by 0.05 e or more.", "A Bader charge is not an oxidation state: in a salt it's usually smaller, and in an alloy it also counts how the atoms share the space.", "Our own script averages the atoms' charges, and gives any maximum of the density on a bond between two like atoms of a non-metal or metalloid to those atoms.", "The values leave out spin–orbit coupling.", "The remaining notes are on the crystal's structure and ground state.", "A partly filled 5f shell has several states in r²SCAN, and a calculation can end in one that is up to 0.1 eV per atom above the lowest, with another gap and another ranking of the magnetic orders.", "The ground state's moments on uranium are the spins alone, without the orbital moments that spin–orbit coupling brings. The real moments on uranium, and their order, may be quite different, or they may vanish.", "r²SCAN puts the filled 5f levels of uranium too high and the empty ones too low, so the real gap may be much wider than r²SCAN's.", "r²SCAN+rVV10 can choose the wrong magnetic order, or give one to a crystal that really has none."], "structure": {"cell": {"a": 9.008, "c": 25.296}, "sites": [["Cs", "9d", 0.5, 0, 0.5], ["Ac", "9e", 0.5, 0, 0], ["U", "3a", 0, 0, 0], ["Se", "6c", 0, 0, 0.2669], ["Se", "18h", 0.1548, 0.8452, 0.0621]], "relaxed_in": "r²SCAN+rVV10", "starting_structure": "a calculated one from the Alexandria database"}, "values": {"mean_charges_e": {"Cs": 0.8, "Ac": 2.01, "U": 2.02, "Se": -1.3}, "charges_of_unlike_sites_e": {"Se1": -1.38, "Se2": -1.28}, "mean_basin_volumes_Å3": {"Cs": 39.8, "Ac": 26.5, "U": 21.4, "Se": 42.0}}, "ground_state": {"method": "r²SCAN+rVV10", "program": "our DFT code", "energy_above_hull_meV_per_atom": 33, "magnetic_order": "antiferromagnetic", "kind_of_order_is_decided_in_this_method": false}, "notes_on_the_results": {"notes": ["The basins leave out 6% of the cell, where the density is under 0.001 electrons per bohr³."]}, "run_times": {"this_property": ["Our DFT code, r²SCAN+rVV10 single point with Bader charges, with its SCF unconverged (30 atoms, 32 k-points, spin-polarised): 18 min on 16 vCPUs (AMD EPYC).", "Our DFT code, r²SCAN+rVV10 single point with Bader charges (30 atoms, 32 k-points, spin-polarised): 17 min on 32 vCPUs (AMD EPYC).", "Together these used 14 vCPU-hours."]}}